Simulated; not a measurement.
{"formula": "Ag2SiSe3", "space_group": "Cc", "property": "second-order optical susceptibility", "method": {"name": "r²SCAN perturbation theory to third order, for the electrons at low frequency with the ions held, on the structure from r²SCAN+rVV10", "program": "The DFT code, with our own scripts for the figures over directions", "known_error": "In our tests on CdTe, ZnGeP₂, GaAs and ZnO, whose gaps in r²SCAN are under 1.5 eV, the largest entries were 1.2, 1.2, 1.35 and 3.2 times those measured with infrared light (ZnO's by Zu et al., arXiv:2304.14532), and a smaller entry was far rougher."}, "notes": ["The response has local fields but no excitons, and keeps r²SCAN's own gap, which is about 1.5 eV on its k-mesh, though a mesh can miss the band edges.", "d is half of χ⁽²⁾, in Voigt's notation with x along a, y along b and z normal to both. Symmetry, and Kleinman's at low frequency, gives the entries that aren't listed, and all change sign in the inverted crystal.", "A powder's d is Kurtz and Perry's root mean square over orientations, which ignores phase matching. The largest d is a size, without its sign.", "The remaining notes are on the crystal's structure and ground state.", "r²SCAN+rVV10 puts Cu's and Ag's filled d levels too high, so such a compound's gap is typically 0.6 to 1.1 eV too narrow, and can close."], "caution": "The crystal's structure or ground state is in some doubt; see the notes after the results.", "values": {"powder_d_pm_per_V": 22.8, "largest_d_with_pump_and_harmonic_polarised_alike_pm_per_V": 35.5, "light_polarised_for_that_d": "at θ = 83° from z and φ = 180° from x", "d_pm_per_V": {"d11": -33.9, "d12": 23.8, "d32": -15.8, "d13": 12.4, "d31": 8.03, "d33": -5.78}, "refractive_indices_for_light_polarised": {"at θ = 81° from z and φ = 180° from x": 2.593, "at θ = 9° from z and φ = 0° from x": 2.837, "along b": 2.881}, "miller_ratio_pm_per_V": 0.076}, "structure": {"cell": {"a": 6.525, "b": 12.855, "c": 6.593, "beta": 91.05}, "sites": [["Ag", "4a", 0.1171, 0.1327, 0.1661], ["Ag", "4a", 0, 0.2659, 0.5], ["Si", "4a", 0.5052, 0.0734, 0.5328], ["Se", "4a", 0.1658, 0.439, 0.3517], ["Se", "4a", 0.1146, 0.2755, 0.8966], ["Se", "4a", 0.1638, 0.0666, 0.5377]], "relaxed_in": "r²SCAN+rVV10", "starting_structure": "a calculated one from the Open Quantum Materials Database"}, "ground_state": {"method": "r²SCAN+rVV10", "program": "dft", "energy_above_hull_meV_per_atom": 10, "magnetic_order": "none"}, "notes_on_the_results": {"notes": ["Miller's ratio is the powder's d over the cube of the mean linear susceptibility. The run bounds its own numerical error at 0.24 pm/V in an entry of d.", "The remaining notes are on the crystal's structure and ground state.", "The crystal's relaxation moved far from the starting structure."]}, "run_times": {"this_property": ["r²SCAN DFPT Raman tensors and χ⁽²⁾ with their ground state (12 atoms, 4×4×4 k-mesh, 7×7×7 k-mesh for the density and further k-points of its own for the field's response): 15 min on 16 vCPUs (Intel Xeon)."]}}